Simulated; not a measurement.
{"formula": "BaP10", "space_group": "Cmc2_1", "property": "electric field gradients and quadrupole couplings", "method": {"name": "r²SCAN", "program": "dft", "known_error": "In our tests on 74 crystals, 83 quadrupole couplings of various elements lay typically 10% from the measured ones, and within 25% four times in five, though small ones can be far off."}, "notes": ["The gradients are for atoms at rest. Vzz is the tensor's principal value of largest size. A coupling is the size of eQVzz/h, for the isotope's tabulated quadrupole moment Q (Stone, IAEA, INDC(NDS)-0833, 2021). A site's number counts its element's sites in the structure's order.", "The remaining notes are on the crystal's structure and ground state.", "The gap in r²SCAN is typically 20 to 30% too narrow, by our tests."], "caution": "Some of these results are doubtful; see the notes after them.", "structure": {"cell": {"a": 6.486, "b": 12.86, "c": 12.123}, "sites": [["Ba", "4a", 0, 0.1869, 0], ["P", "4a", 0, 0.0682, 0.4482], ["P", "4a", 0, 0.0908, 0.726], ["P", "4a", 0, 0.1879, 0.5779], ["P", "4a", 0, 0.39, 0.4005], ["P", "4a", 0, 0.4087, 0.2234], ["P", "4a", 0, 0.4472, 0.9404], ["P", "8b", 0.2453, 0.3747, 0.8409], ["P", "8b", 0.2496, 0.0228, 0.1906]], "relaxed_in": "r²SCAN", "starting_structure": "a calculated one from the Materials Project"}, "values": {"sites": {"Ba": {"Vzz_1e21_V_per_m2": 4.35, "asymmetry": 0.31, "Vzz_axis": "along c", "isotope": "137Ba", "quadrupole_coupling_size_MHz": 24.8, "highest_NQR_line_MHz": 12.6}, "P1": {"Vzz_1e21_V_per_m2": -8.6, "asymmetry": 0.18}, "P2": {"Vzz_1e21_V_per_m2": -8.66, "asymmetry": 0.19}, "P3": {"Vzz_1e21_V_per_m2": -11.8, "asymmetry": 0.72}, "P4": {"Vzz_1e21_V_per_m2": 10.2, "asymmetry": 0.97}, "P5": {"Vzz_1e21_V_per_m2": -10.6, "asymmetry": 0.05}, "P6": {"Vzz_1e21_V_per_m2": -10.7, "asymmetry": 0.04}, "P7": {"Vzz_1e21_V_per_m2": -8.8, "asymmetry": 0.28}, "P8": {"Vzz_1e21_V_per_m2": -8.72, "asymmetry": 0.43}}}, "ground_state": {"method": "r²SCAN", "program": "dft", "energy_above_hull_meV_per_atom": 0, "magnetic_order": "none"}, "notes_on_the_results": {"notes": ["Where the asymmetry is near 1, Vzz's sign and axis say little."]}, "run_times": {"this_property": ["r²SCAN single point with electric field gradients (22 atoms, 108 k-points): 13 s on 16 vCPUs (Intel Xeon)."]}}